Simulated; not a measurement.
{"formula": "WCrNiIr", "space_group": "Pmmm", "property": "plasma frequency and Fermi velocity", "method": {"name": "r²SCAN", "program": "The DFT code and BoltzTraP2 26.3.1", "known_error": "In our tests on 28 metals, its plasma frequencies missed the measured ones by 13% in the median and were mostly too high, most of all in the magnets Fe and FeSn, at 1.7 and 2.6 times the measured."}, "notes": ["BoltzTraP2 interpolated the bands from 629 irreducible k-points. The sums over the Fermi surface are at 300 K, without spin–orbit coupling. The plasma frequency is Drude's, unscreened. All electrons are taken to have one mean free path λ, which isn't calculated. Correlations that make electrons heavier are left out.", "These are the figures of the magnetic order that is given, and can change much with that order.", "The remaining notes are on the crystal's structure and ground state.", "r²SCAN puts the magnetic metals Cr, Fe and Co too low in energy beside many of their compounds, so one that has been made can seem unstable, most of all where that element is among its competing phases.", "r²SCAN can give a metal moments that are too large, or that the real one lacks, and can choose the wrong order."], "structure": {"cell": {"a": 3.696, "b": 3.699, "c": 3.834}, "sites": [["W", "1a", 0, 0, 0], ["Cr", "1f", 0.5, 0.5, 0], ["Ni", "1d", 0.5, 0, 0.5], ["Ir", "1g", 0, 0.5, 0.5]], "relaxed_in": "r²SCAN", "starting_structure": "a calculated one from the Alexandria database"}, "values": {"plasma_frequency_eV": 5.15, "rms_fermi_velocity_1e5_m_per_s": 5.47, "resistivity_times_mean_free_path_1e-16_ohm_m2": 10.7, "lowest_plasma_frequency_eV": 4.8, "highest_plasma_frequency_eV": 5.45, "resistivity_times_mean_free_path_along_best_axis_1e-16_ohm_m2": 9.81, "resistivity_times_mean_free_path_along_worst_axis_1e-16_ohm_m2": 11.7, "spin_polarisation_of_current_percent": -17}, "ground_state": {"method": "r²SCAN", "program": "dft", "energy_above_hull_meV_per_atom": 101, "magnetic_order": "ferromagnetic"}, "notes_on_the_results": {"notes": ["The plasma frequency is 5.45 eV along c, 5.16 along b and 4.80 along a, with a root mean square of 5.15.", "The resistivity times λ is 9.81 × 10⁻¹⁶ Ω m² along c, 10.6 along b and 11.7 along a, with a harmonic mean of 10.7.", "The mean plasma frequency is 3.32 eV for the majority spin and 3.93 eV for the minority spin, which add in squares. In these sums the two spins have 0.20 and 0.25 states per eV and atom, with root-mean-square velocities of 5.27 and 5.62 × 10⁵ m/s. With one relaxation time, the current's spin polarisation is 17%, in favour of the minority spin."]}, "run_times": {"this_property": ["r²SCAN single point with band energies, 3 runs (4 atoms, 4,056 k-points, spin-polarised): from 16 s (bands at 225 k-points) to 19 s (bands at 320 k-points) on 16 vCPUs (AMD EPYC), summing to 52 s.", "BoltzTraP2, band interpolation and Boltzmann transport, 2 runs (4 atoms, 13 bands): 16 s (225 irreducible k-points) and 18 s (629 irreducible k-points) on 4 vCPUs (AMD EPYC).", "Together these used 16 vCPU-minutes."]}}